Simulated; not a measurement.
{"fragment": "HI", "formula": "HI", "face": "Mo(111)", "about": "Part of a network of reactions for the thermal atomic layer deposition of Mo on itself. The slab was cut from the crystal at rev-vdW-DF2's lattice (a = 3.149 Å), and is 9.7 Å thick, with its lowest 50% of atoms held. In rev-vdW-DF2 its surface energy is 8% above that of the lowest face that was tried, (110). In rev-vdW-DF2's tests of this slab with Cl, CO and an adatom, a finer k-mesh than the energies' moved an energy of adsorption by up to 0.03 eV (1.5%), a wider cell (where the site was the same) by 0.010 eV (0.6%), and more held layers by 0.06 eV (3.7%), where the percentages are of those energies' mean size.", "method": "Plane-wave PAW DFT. rev-vdW-DF2 made the structures and vibrations, from starts that learned potentials proposed, and r²SCAN+rVV10, optB88-vdW and RPBE are single points on those structures. optB88-vdW is close kin to rev-vdW-DF2, so their agreement shows little, and RPBE has no dispersion, so it binds large fragments too weakly. A star marks what is adsorbed. Each fragment is alone in its cell on a clean face, where a film that grows is crowded and rough. Energies are electronic, with no zero-point energy unless they say so. The slab is Mo84, with its lowest 42 atoms held, in a cell of 1.20 nm² by 27.5 Å, with a dipole correction. Its k-mesh is 2×2 shifted for structures and 3×3 shifted for energies, which are extrapolated from a Gaussian smearing of 0.2 eV. Each energy had a search for lower electronic states. rev-vdW-DF2's also tested for a magnet, and the other methods have spin only where it found one. Free molecules and solids were relaxed in rev-vdW-DF2 too, in cells and meshes of their own, and each method has one cutoff for them and the slab. Atoms count as bonded within 1.22 times the sum of their covalent radii plus 0.1 Å, and hollows of different stacking aren't told apart. Wavenumbers are with the slab held still, so by the reduced mass the stretch of a bond to one of its atoms is too low, by up to about half where that atom is much the lighter.", "search": "The learned potential PET-MAD relaxed 32 starts, which were made by docking it at random sites. It then tried 16 changes to the lowest. Another learned potential relaxed 48 more starts. DFT relaxed 5 of the proposed structures.", "known_errors": ["Against 9 binding energies of H, O and small molecules on Ru, Rh and Ir, derived from measurements, the mean absolute error was 0.33 eV (29% of the mean size) in rev-vdW-DF2, 0.49 (43%) in r²SCAN+rVV10, 0.33 (29%) in optB88-vdW and 0.29 (25%) in RPBE. In rev-vdW-DF2, all of them were too strong. RPBE's error is mostly that of NH₃ and two alkanes, which it binds too weakly or not at all. In rev-vdW-DF2, 7 differences between them of over 0.2 eV (0.61 on average) were 25% off, and 100% had the right sign. So rev-vdW-DF2 missed our pass mark (0.2 eV and 25%, with differences under 50% off and 85% right in sign). Trends between faces are barely tested. No measured case had a halogen, a precursor or a large ligand, or was on Mo or a compound.", "A random 75 early fragments were searched again, about three times as hard and from another seed. In rev-vdW-DF2 that found a state over 0.1 eV lower (3% of a mean formation energy) in 6 of them, by at most 0.8 eV. The larger ones among them had had about 50 to 65 starts on PET-MAD, where later ones have 112."], "first_starts_that_became_something_else_on_PET-MAD": {"H* + I*": 21}, "adsorption_energy_eV": {"reaction": "HI(g) → HI*", "rev-vdW-DF2": -0.8, "r²SCAN+rVV10": -0.92, "optB88-vdW": -0.76, "RPBE": -0.19, "range": "0.73 eV, 109% of their mean size (0.16 eV without RPBE)", "signs": "agree"}, "desorption": {"about": "Whole, by detailed balance with an ideal gas, assuming that every collision sticks with no barrier, on 15 sites a nm². It may react sooner. The adsorbate's atoms vibrate harmonically on a rigid slab, with imaginary modes and those under 50 cm⁻¹ raised to that, which understates the entropy of what is loosely bound.", "°C": [200, 300, 400], "rev-vdW-DF2_zero_point_change_on_adsorbing_eV": 0.01, "free_energy_of_adsorption_at_10_Pa_eV": {"rev-vdW-DF2": [0.28, 0.5, 0.72], "r²SCAN+rVV10": [0.15, 0.37, 0.59], "optB88-vdW": [0.31, 0.53, 0.75], "RPBE": [0.88, 1.1, 1.32]}, "log10_rate_constant_per_s": {"rev-vdW-DF2": [6.8, 8.2, 9.1], "r²SCAN+rVV10": [5.5, 7.1, 8.2], "optB88-vdW": [7.2, 8.5, 9.4], "RPBE": [13.3, 13.5, 13.7], "range": [7.8, 6.4, 5.5], "range_without_RPBE": [1.7, 1.4, 1.2]}}, "in_rev-vdW-DF2": {"bonded": "I to 3 Mo", "bonds_to_the_slab_Å": {"I1–Mo(s)": [2.96, 2.96, 2.97]}, "own_bonds_Å": {"I1–H2": 1.75}, "bader_charge_e": -0.15, "bader_charges_e": {"I1": -0.03, "H2": -0.13}, "work_function_eV": {"clean": 4.27, "with_it": 4.0}, "d_band_centre_of_the_bonded_atoms_when_clean_eV": -0.13, "largest_move_of_a_slab_atom_Å": 0.07, "wavenumbers_cm-1": "35 63 80 345 365 1471", "poses_and_their_eV_above_it_on_the_structures_mesh": [["I to 3 Mo", 0.0], ["I to 2 Mo", 0.1], ["I to 2 Mo", 0.11], ["I to 3 Mo", 0.12]], "structure_Å": "I1 0.00 0.00 1.89; H2 -1.16 0.24 3.17; Mo(s) -1.47 0.29 -0.67; Mo(s) 0.26 2.28 0.02; Mo(s) -0.61 -2.21 0.02"}, "run_times": ["a search for a fragment's poses with the learned potential PET-MAD (86 atoms): 112 s on 16 vCPUs (AMD EPYC).", "relaxations with a learned potential, and not DFT (86 atoms): 10 s on one shared H100.", "rev-vdW-DF2 relaxation of a slab, 6 runs (84 to 86 atoms): 71 to 175 s each on 16 vCPUs (AMD EPYC, Intel Xeon).", "rev-vdW-DF2 single point on a slab, with a search for lower electronic states, 3 runs (84 to 86 atoms): 73 to 953 s each on 16 vCPUs (AMD EPYC, Intel Xeon).", "r²SCAN+rVV10 single point on a slab, with a search for lower electronic states, 2 runs (84 to 86 atoms): 218 to 220 s each on 16 vCPUs (AMD EPYC).", "optB88-vdW single point on a slab, with a search for lower electronic states, 2 runs (84 to 86 atoms): 70 to 102 s each on 16 vCPUs (AMD EPYC, Intel Xeon).", "RPBE single point on a slab, with a search for lower electronic states, 2 runs (84 to 86 atoms): 74 to 80 s each on 16 vCPUs (AMD EPYC).", "rev-vdW-DF2 force constants of an adsorbate by finite differences in the DFT code (86 atoms): 832 s on 16 vCPUs (Intel Xeon)."]}